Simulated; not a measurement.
{"formula": "Cu2Ni3Se8", "space_group": "C2/m", "property": "orbital make-up of the electronic states", "method": {"name": "r²SCAN, with Löwdin's projections of the states", "program": "our DFT code", "known_error": "In our tests on 61 crystals, our DFT code and VASP agreed within 0.05 eV on a centre and 1 point on a share nine times in ten, but another choice of orbitals often changes a share by 10 to 60% of itself, and typically moves a centre by 0.1 eV, or by 0.3 for an early metal's d and 0.7 for a metal's p."}, "notes": ["Our DFT code projects the states on free atoms' orbitals, made orthogonal by Löwdin's method, and our own script averages over energy, so counts and shares are approximate.", "A shell's centre is the mean energy of the middle 80% of its filled states, over all its element's atoms, and its marks are the means around their 10% and 90% points. Its count includes its share of the bonds, so a formally empty shell has one too.", "Energies are from the Fermi level, and states are counted down to −12 eV, or −17 for Se 4p. A shell may have gaps between its marks, so its centre is a mean and needn't be a level. Weight in a distant band can pull a mark far out, and the centre too.", "Densities of states are of both spins, and are converged to about 5%, except beside narrow peaks and in dips. Those at the Fermi level are averaged over about 0.1 eV, so beside a steep edge they take in its tail.", "The rest of the states lies in shells that aren't named, such as most elements' outer s, or in no orbital, as between the atoms. Most metals' empty p shells aren't projected on, so their neighbours' counts and shares take in part of that weight.", "These states are calculated without spin–orbit coupling, which would split Se 4p."], "structure": {"cell": {"a": 10.772, "b": 7.017, "c": 6.489, "beta": 100.74}, "sites": [["Cu", "4i", 0.2961, 0, 0.9217], ["Ni", "2a", 0, 0, 0], ["Ni", "4h", 0, 0.2473, 0.5], ["Se", "4i", 0.1145, 0, 0.3639], ["Se", "4i", 0.3747, 0, 0.5949], ["Se", "8j", 0.1204, 0.2336, 0.8548]], "relaxed_in": "r²SCAN", "starting_structure": "a calculated one from the Alexandria database"}, "values": {"filled_shells": {"Cu 3d": {"electrons_per_atom": 9.6, "centre_eV": -2.99, "lower_mark_eV": -4.4, "upper_mark_eV": -1.7}, "Ni 3d": {"electrons_per_atom": 8.6, "centre_eV": -2.73, "lower_mark_eV": -4.4, "upper_mark_eV": -1.4}, "Se 4p": {"electrons_per_atom": 4.4, "centre_eV": -3.8, "lower_mark_eV": -6.2, "upper_mark_eV": -1.0}}, "states_at_the_fermi_level_per_eV_per_atom": 0.4, "mean_states_per_eV_per_atom_in_ranges_from_the_fermi_level": {"−1.5 to 0 eV": 0.53, "−0.3 to 0 eV": 0.38, "0 to 0.3 eV": 0.5, "0 to 1.5 eV": 0.65}, "shares_at_the_fermi_level_percent": {"Se 4p": 60, "Ni 3d": 26, "Cu 3d": 9, "the rest": 6}, "states_at_the_fermi_level_per_eV_per_atom_of_its_element": {"Cu 3d": 0.23, "Ni 3d": 0.45, "Se 4p": 0.39}}, "ground_state": {"method": "r²SCAN", "program": "our DFT code", "energy_above_hull_meV_per_atom": 44, "magnetic_order": "none"}, "notes_on_the_results": {"notes": ["Within 1.5 eV of the Fermi level the density of states, per eV and atom and averaged over about 0.1 eV, is highest (0.89) at +0.90 eV. Within 1.5 eV of the Fermi level it is lowest (0.36) at −0.15 eV."]}, "run_times": {"this_property": ["Our DFT code, r²SCAN single point with density of states (13 atoms, 6×6×6 k-mesh, 11×11×11 k-mesh for the density of states): 61 s on 16 vCPUs (AMD EPYC)."]}}